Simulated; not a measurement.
{"property": "binding energies and charge levels of a defect pair", "host": "wurtzite ZnO", "formula": "ZnO", "space_group": "P6_3mc", "defect": "F on a site of O next to a vacancy of Zn", "symbol": "F_O–v_Zn", "method": "The defects' values and the gaps are calculated by DFT, and not measured. The main ones are the hybrid HSE06's, with PBE0's and r²SCAN's beside them where those were obtained. The program is the DFT code, a plane-wave PAW code, at 420 eV, with one mean-value k-point in each supercell. In every functional the cell is held at r²SCAN's lattice, and the host's sites and the distances between them are r²SCAN's. At each charge r²SCAN relaxed many starts in the small cell (sites, bonds made or broken, spins and random moves), and the best of those in the main cell. HSE06 then relaxed the best few at the charges that might be stable, with further starts where a carrier might settle on one atom. PBE0, whose gap is wider, relaxed HSE06's lowest states again. Charged cells have Kumagai and Oba's correction (Phys. Rev. B 89, 195205), by our own code, with the static permittivity. Band edges are the perfect crystal's in the same functional, a hybrid's from a coarse mesh plus r²SCAN's change to a fine one, and they aren't shifted to the measured gap. As a check of the size, r²SCAN's lowest structures were relaxed again in the large cell. There is no spin–orbit coupling, dispersion term or vibrational energy. Each run's spin is collinear and fixed. Open shells with no net spin were tried only on dangling bonds in a covalent crystal, or where some moments had turned over by themselves. Holes on separate anions were mostly tried only with parallel spins, so their net spin is undecided.", "known_error": "Against 60 measured levels of pairs, most of them in Si and none a deep one in an oxide, this method's HSE06 missed by 0.09 eV on average and by at most 0.42, so close levels or spins may be in the wrong order, and 14 of the 60 came out metastable or at or beyond a band's edge. Against 18 measured binding energies HSE06 missed by 0.21 eV on average and by at most 0.74, nearly always binding too strongly. Other functionals' values weren't checked against measurements. Levels in wide-gap oxides and nitrides are probably less sure, since they move with the share of exact exchange. The large cell moved about 95% of r²SCAN's levels and bindings by 0.09 eV or less, though it tends to move a layered host's further. Searching 61 defects again, with three times the random moves, found a lower state in HSE06 for 5 of them, by 0.2 to 0.5 eV, and at 7 of 183 stable charges.", "definitions": "The two parts are nearest neighbours of their kinds of site, and an interstitial lies beside its partner or on an atom beside it. A binding energy is the separate parts' energy less the pair's, so it's positive where they attract. At a fixed charge the parts share it in the cheapest way that their counted states allow, which may leave a hole (h⁺) or an electron (e⁻) to the crystal. At a given Fermi level each has its own stable charge, and electrons come and go at that level. A neutral defect is the lowest of its neutral state and its charged ones with their carriers given to the crystal, at the band's edge or self-trapped. Each charge has the lowest sites, shape and spin that were found for it, so a level may join states on unlike sites. Levels are thermodynamic. Stable charges, structures and unlabelled values are HSE06's. A level at or just beyond an edge is of a localised state, and may lie inside the real gap, above all where HSE06's is too narrow. Another functional's values are for the same charges, from its own valence band, and may lie outside its own gap. They're left out where no such state was obtained in it, or its lowest isn't counted. A state isn't counted if a carrier has over 30% of its weight spread on the far half of the atoms, so shallow, hydrogen-like levels are missing, and such a donor or acceptor shows as charged across the gap. Nor is one in which the host breaks down at an extreme charge, by joining its anions with more holes than the parts bring or by further atoms leaving their sites, though most that have a milder charge's shape do count, as do most pairs with v_O at +2. Such states weren't searched in full. A state's energy is its cell's less the perfect cell's, with its electrons exchanged at the valence band's top and no reservoir for its atoms. Its nearest atoms are in Å from its middle. An atom's moment is the spin in its share of the cell, which can be a neighbour's dangling bond's. A small v is a vacancy.", "notes_with_values_in_HSE06_unless_they_name_another_method": [], "band_gap_eV": {"HSE06": 2.53, "PBE0": 3.21, "r2SCAN": 1.24}, "binding_energies": {"at_fixed_charge": [{"reaction": "F_O(+1) + v_Zn(0) → F_O–v_Zn(+1)", "binding_eV": {"HSE06": 0.95, "PBE0": 0.95, "r2SCAN": 0.95, "r2SCAN_in_the_large_cell": 0.93}}, {"reaction": "F_O(+1) + v_Zn(-1) → F_O–v_Zn(0)", "binding_eV": {"HSE06": 1.32, "PBE0": 1.33, "r2SCAN": 1.28, "r2SCAN_in_the_large_cell": 1.23}}, {"reaction": "F_O(+1) + v_Zn(-2) → F_O–v_Zn(-1)", "binding_eV": {"HSE06": 1.66, "PBE0": 1.66, "r2SCAN": 1.59, "r2SCAN_in_the_large_cell": 1.58}}], "by_fermi_level_in_HSE06": [{"fermi_level": "the valence band's top", "reaction": "F_O(+1) + v_Zn(+1) + e⁻ → F_O–v_Zn(+1)", "binding_eV": {"HSE06": 0.61}}, {"fermi_level": "mid-gap", "reaction": "F_O(+1) + v_Zn(-2) → F_O–v_Zn(-1)", "binding_eV": {"HSE06": 1.66}}, {"fermi_level": "the conduction band's bottom", "reaction": "F_O(+1) + v_Zn(-2) → F_O–v_Zn(-1)", "binding_eV": {"HSE06": 1.66}}], "between_neutral_defects_in_HSE06": {"binding_eV": {"HSE06": 3.11}, "with_their_carriers_in_the_crystal": ["F_O(+1)"]}, "further_apart_in_r2SCAN": {"charge": -1, "about": "Some pairings beyond nearest neighbours, on the nearest pair's kinds of site, each relaxed once at its spin, with no search. A negative energy means that it's bound more strongly.", "pairings": [{"sites_apart_Å": 3.23, "energy_above_the_nearest_pair_eV": {"r2SCAN": 0.85}}, {"sites_apart_Å": 3.79, "energy_above_the_nearest_pair_eV": {"r2SCAN": 0.85}}, {"sites_apart_Å": 3.79, "energy_above_the_nearest_pair_eV": {"r2SCAN": 0.87}}, {"sites_apart_Å": 4.57, "energy_above_the_nearest_pair_eV": {"r2SCAN": 0.84}}, {"sites_apart_Å": 4.57, "energy_above_the_nearest_pair_eV": {"r2SCAN": 0.85}}]}}, "stable_charges_in_HSE06": [1, 0, -1], "charge_transition_levels": [{"transition": "(+1/0)", "above_valence_band_eV": {"HSE06": 0.36, "PBE0": 0.73, "r2SCAN": -0.13, "r2SCAN_in_the_large_cell": -0.11}, "below_conduction_band_in_HSE06_eV": 2.17}, {"transition": "(0/-1)", "above_valence_band_eV": {"HSE06": 0.75, "PBE0": 1.13, "r2SCAN": 0.26, "r2SCAN_in_the_large_cell": 0.24}, "below_conduction_band_in_HSE06_eV": 1.78}], "parts_alone": {"F_O": {"stable_charges_in_HSE06": [1], "charge_transition_levels": []}, "v_Zn": {"stable_charges_in_HSE06": [1, 0, -1, -2], "charge_transition_levels": [{"transition": "(+1/0)", "above_valence_band_eV": {"HSE06": 0.34, "PBE0": 0.71, "r2SCAN": -0.18}, "below_conduction_band_in_HSE06_eV": 2.19}, {"transition": "(0/-1)", "above_valence_band_eV": {"HSE06": 0.74, "PBE0": 1.11, "r2SCAN": 0.19, "r2SCAN_in_the_large_cell": 0.2}, "below_conduction_band_in_HSE06_eV": 1.79}, {"transition": "(-1/-2)", "above_valence_band_eV": {"HSE06": 1.09, "PBE0": 1.47, "r2SCAN": 0.57, "r2SCAN_in_the_large_cell": 0.58}, "below_conduction_band_in_HSE06_eV": 1.44}]}}, "states": [{"method": "HSE06", "charge": 2, "stable_for_fermi_levels_eV": null, "net_spin_μB": 3, "structure": "One F lies on a 4-fold site of O, with 3 Zn at 2.06 to 2.09 Å. A 4-fold site of Zn is empty, 2.12 Å from the F. Its largest moments, in μB, are 0.88 on O, 0.87 on O and 0.87 on O.", "energy_eV": {"HSE06": 3081.783}, "of_which_Kumagai_Oba_correction_eV": 0.42}, {"method": "HSE06", "charge": 1, "stable_for_fermi_levels_eV": [0.0, 0.36], "net_spin_μB": 2, "structure": "One F lies on a 4-fold site of O, with 3 Zn at 2.05 to 2.06 Å. A 4-fold site of Zn is empty, 2.19 Å from the F. Its largest moments, in μB, are 0.86 on O and 0.85 on O.", "energy_eV": {"HSE06": 3081.641}, "of_which_Kumagai_Oba_correction_eV": 0.033, "nearest_atoms": ["F -0.89 0.52 -0.36", "O 0.91 -0.53 2.37", "Zn -0.73 2.41 0.41", "Zn -2.46 -0.58 0.40", "Zn -0.74 0.43 -2.41", "O 2.72 0.53 -0.35", "O 0.90 -2.63 -0.36"], "next_state_found": {"method": "HSE06", "higher_by_eV": {"HSE06": 0.05}, "net_spin_μB": 2, "structure": "One F lies on a 4-fold site of O, with 3 Zn at 2.05 to 2.06 Å. A 4-fold site of Zn is empty, 2.17 Å from the F. Its largest moments, in μB, are 0.85 on O and 0.85 on O."}}, {"method": "HSE06", "charge": 0, "stable_for_fermi_levels_eV": [0.36, 0.75], "net_spin_μB": 1, "structure": "One F lies on a 4-fold site of O, with 3 Zn at 2.04 to 2.06 Å. A 4-fold site of Zn is empty, 2.22 Å from the F. Its largest moments, in μB, are 0.85 on O.", "energy_eV": {"HSE06": 3082.003}, "of_which_Kumagai_Oba_correction_eV": 0, "nearest_atoms": ["F -0.91 0.53 -0.36", "Zn -0.72 2.41 0.41", "Zn -2.43 -0.60 0.40", "Zn -0.71 0.39 -2.40", "O 0.92 -2.50 -0.32", "O 0.92 -0.51 2.49", "O 2.74 0.53 -0.35"], "next_state_found": {"method": "HSE06", "higher_by_eV": {"HSE06": 0.05}, "net_spin_μB": 1, "structure": "One F lies on a 4-fold site of O, with 3 Zn at 2.04 to 2.06 Å. A 4-fold site of Zn is empty, 2.22 Å from the F. Its largest moments, in μB, are 0.85 on O."}}, {"method": "HSE06", "charge": -1, "stable_for_fermi_levels_eV": [0.75, 2.53], "net_spin_μB": 0, "structure": "One F lies on a 4-fold site of O, with 3 Zn at 2.04 to 2.06 Å. A 4-fold site of Zn is empty, 2.25 Å from the F.", "energy_eV": {"HSE06": 3082.758}, "of_which_Kumagai_Oba_correction_eV": 0.319, "nearest_atoms": ["F -0.92 0.53 -0.36", "Zn -2.42 -0.61 0.40", "Zn -0.69 2.41 0.41", "Zn -0.67 0.39 -2.39", "O 2.67 0.49 -0.31", "O 0.92 -2.57 -0.32", "O 0.91 -0.53 2.60"], "next_state_found": {"method": "HSE06", "higher_by_eV": {"HSE06": 0.06}, "net_spin_μB": 0, "structure": "One F lies on a 4-fold site of O, with 3 Zn at 2.05 Å. A 4-fold site of Zn is empty, 2.24 Å from the F."}}], "search": {"charges_tried": [-3, -2, -1, 0, 1, 2], "r2SCAN_relaxations_in_the_small_cell": 230, "r2SCAN_relaxations_in_the_main_cell": 18, "HSE06_relaxations": 17}, "host_crystal": {"lattice": "relaxed in r²SCAN", "primitive_cell_Å": ["3.2351 0.0000 0.0000", "-1.6176 2.8017 0.0000", "0.0000 0.0000 5.2112"], "atoms_Å": ["Zn 0.0000 1.8678 5.2096", "Zn 1.6176 0.9339 2.6040", "O 0.0000 1.8678 1.9767", "O 1.6176 0.9339 4.5823"], "static_permittivity_in_r2SCAN_xx_yy_zz": [8.8, 8.8, 9.7], "supercells": {"small": {"atoms": 72, "nearest_image_Å": 10}, "main": {"atoms": 140, "nearest_image_Å": 12.4, "matrix": [[2, 4, -1], [1, -3, -1], [-4, -3, -1]], "k_point": [0.23, -0.23, 0.25]}, "large": {"atoms": 280, "nearest_image_Å": 16}}}, "run_times": ["search of many r²SCAN relaxations, four at a time, in the small cell, 10 runs (71 to 72 atoms): 313 to 1,129 s each on 16 vCPUs (AMD EPYC).", "r²SCAN relaxation, in the main cell, 26 runs: 40 to 206 s each on 8 vCPUs (AMD EPYC, Intel Xeon).", "HSE06 band edges, in the primitive cell (4 atoms): 8 s on 32 vCPUs (AMD EPYC).", "r²SCAN band edges, in the primitive cell, 2 runs (4 atoms): 5 to 10 s each on 32 vCPUs (AMD EPYC).", "HSE06 relaxation, in the main cell, 18 runs: 5 to 22 s each on one H100.", "r²SCAN relaxation, in the large cell: 57 s on 32 vCPUs (AMD EPYC).", "r²SCAN relaxation, in the large cell, 3 runs: 6 to 10 s each on one H100.", "PBE0 relaxation, in the main cell, 5 runs: 5 to 10 s each on one H100.", "PBE0 band edges, in the primitive cell (4 atoms): 7 s on 32 vCPUs (AMD EPYC)."]}